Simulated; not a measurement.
{"formula": "K3Cd16", "space_group": "P4/nnc", "property": "electric field gradients and quadrupole couplings", "method": {"name": "r²SCAN", "program": "dft", "known_error": "In our tests on 74 crystals, 83 quadrupole couplings of various elements lay typically 10% from the measured ones, and within 25% four times in five, though small ones can be far off."}, "notes": ["The gradients are for atoms at rest. Vzz is the tensor's principal value of largest size. A coupling is the size of eQVzz/h, for the isotope's tabulated quadrupole moment Q (Stone, IAEA, INDC(NDS)-0833, 2021). A site's number counts its element's sites in the structure's order."], "structure": {"origin_choice": 2, "cell": {"a": 9.17, "c": 11.55}, "sites": [["K", "2a", 0.25, 0.25, 0.25], ["K", "4e", 0.25, 0.25, 0.5837], ["Cd", "16k", 0.094, 0.6108, 0.5625], ["Cd", "16k", 0.0991, 0.6059, 0.3124]], "relaxed_in": "r²SCAN", "starting_structure": "a calculated one from the Materials Project"}, "values": {"sites": {"K1": {"Vzz_1e21_V_per_m2": 2.74, "asymmetry": 0.0, "Vzz_axis": "along c (towards a neighbouring K)", "isotope": "39K", "quadrupole_coupling_size_MHz": 4.0, "highest_NQR_line_MHz": 2.0}, "K2": {"Vzz_1e21_V_per_m2": 2.79, "asymmetry": 0.0, "Vzz_axis": "along c (towards a neighbouring K)", "isotope": "39K", "quadrupole_coupling_size_MHz": 4.06, "highest_NQR_line_MHz": 2.03}, "Cd1": {"Vzz_1e21_V_per_m2": -8.67, "asymmetry": 0.38}, "Cd2": {"Vzz_1e21_V_per_m2": -8.6, "asymmetry": 0.33}}}, "ground_state": {"method": "r²SCAN", "program": "dft", "energy_above_hull_meV_per_atom": 0, "magnetic_order": "none"}, "notes_on_the_results": {"notes": ["At Cd1 and Cd2, a coarser mesh of k-points may change the gradient by up to a quarter, or by 0.04 × 10²¹ V/m² where it is small."]}, "run_times": {"this_property": ["r²SCAN single point with electric field gradients, 2 runs (38 atoms): 47 s (96 k-points) and 57 s (64 k-points) on 16 vCPUs (Intel Xeon)."]}}